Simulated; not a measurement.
{"formula": "MgTe", "space_group": "P6_3/mmc", "property": "large polarons", "method": {"name": "r²SCAN+rVV10, by Fröhlich's model and Feynman's solution of it, from the band masses, the Born charges and the vibrations at Γ, with the response to a field in r²SCAN", "program": "dft", "known_error": "In our tests on six simple semiconductors and halides, the electrons' coupling lay within 20% of the value that follows from measurements in five (listed by Devreese, arXiv:cond-mat/0004497) and was half of it in CuCl (whose measured phonon we took from memory), and holes, edges of d or f bands and compounds of Pb, Bi or Po weren't tested."}, "notes": ["Spin–orbit coupling is left out. Where the edge is made of the p, d or f levels of Te, it can change a mass severalfold, and the other values change with the mass.", "Masses are in electron masses, at the polar phonons' energy from each band edge, and α is the Fröhlich coupling. The model leaves out short-range forces, which can trap a carrier whatever its α.", "The remaining notes are on the crystal's structure and ground state.", "The gap in r²SCAN+rVV10 is typically 20 to 30% too narrow, by our tests.", "With spin–orbit coupling a gap in r²SCAN+rVV10 is usually too narrow, so it needn't be nearer the real one than the gap without."], "caution": "Some of these results are doubtful; see the notes after them.", "structure": {"cell": {"a": 4.192, "c": 6.837}, "sites": [["Mg", "2a", 0, 0, 0], ["Te", "2c", "1/3", "2/3", 0.25]], "relaxed_in": "r²SCAN+rVV10", "starting_structure": "a calculated one from the Open Quantum Materials Database"}, "values": {"electron_frohlich_coupling": 0.828, "electron_polaron_binding_meV": 27, "electron_polaron_mass_m_e": 0.34, "hole_frohlich_coupling": 1.18, "hole_polaron_binding_meV": 39, "hole_polaron_mass_m_e": 0.59, "mean_longitudinal_polar_phonon_meV": 33}, "ground_state": {"method": "r²SCAN+rVV10", "program": "dft", "energy_above_hull_meV_per_atom": 23, "magnetic_order": "none"}, "notes_on_the_results": {"notes": ["ε∞ is 7.59 and ε₀ is 17.6, and 1/ε∞ − 1/ε₀, as a mean over directions, is 0.0747. The longitudinal polar modes that screen most lie at about 33 meV.", "Electrons, at K: the conductivity mass is 0.29, and α uses ⟨√m⟩² = 0.30. Summed over the polar modes, α is 0.83, and with a mean phonon of 33 meV the length √(ħ/2mω) is 19.8 Å. The polaron is bound by 27.4 meV, and its mass is 0.34.", "Holes, at Γ: the conductivity mass is 0.40, and α uses ⟨√m⟩² = 0.62. Summed over the polar modes, α is 1.18, and with a mean phonon of 33 meV the length √(ħ/2mω) is 13.6 Å. The polaron is bound by 39.5 meV, and its mass is 0.59. With the band's anisotropy, the coupling is taken to add to the polaron's mass as α = 2.05 would in a round band. By direction and band, the masses run from about 0.13 to 1.8 or more, so one mass stands for them only roughly.", "With so narrow a calculated gap, ε∞ and a light band's mass can be far off, and the polarons' values with them.", "The remaining notes are on the crystal's structure and ground state.", "The crystal lies 23 meV per atom above another structure of this formula, a measured one (COD 1538744) in space group P6_3mc."]}, "run_times": {"this_property": ["r²SCAN+rVV10 finite-difference Γ-point phonons with their ground state (4 atoms, 196 k-points): 46 s on 4 vCPUs (AMD EPYC).", "r²SCAN DFPT permittivity and Born charges with their ground state (4 atoms, 196 k-points, 256-point k-mesh for the field's response in a reduced basis): 53 s on 4 vCPUs (AMD EPYC).", "r²SCAN+rVV10 single point with band energies, 2 runs (4 atoms, 144 k-points): 6 s (bands at 56 k-points) and 6 s (bands at 42 k-points) on 4 vCPUs (Intel Xeon).", "Together these used 7.4 vCPU-minutes."]}}